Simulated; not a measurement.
{"formula": "Na2VBr2Cl2", "space_group": "Cmmm", "property": "refractive index and optical absorption", "method": {"name": "r²SCAN+U+rVV10 by independent particles, moved to HSE06's gap, without excitons, local fields, phonons or spin–orbit coupling", "program": "dft", "known_error": "We have no test on magnets, and in our tests on 54 other crystals with direct gaps over 1.2 eV, it missed the refractive index measured below the gap by 3% on average."}, "notes": ["In a magnet one shift for all transitions is crude, and those within an ion's own shell, which colour many such crystals, are missing.", "The onsets share the error of HSE06's gap. In our tests on 44 magnetic insulators of 3d metals, HSE06 missed the measured gap, mostly an edge of absorption, by 0.7 eV on average, and was usually too wide.", "The remaining notes are on the crystal's structure and ground state.", "In our tests on five chlorides and bromides, the gap in r²SCAN with a U was up to 1.5 eV too narrow.", "r²SCAN+U+rVV10 can choose the wrong magnetic order, or give one to a crystal that really has none."], "caution": "Some of these results are doubtful; see the notes after them.", "values": {"refractive_index_at_long_wavelengths": 1.72, "electronic_permittivity": 2.96, "refractive_index_at_589_nm": 1.75, "refractive_index_at_589_nm_by_polarisation": {"along a": 1.74, "along b": 1.73, "along c": 1.77}, "birefringence_at_long_wavelengths": 0.035, "birefringence_at_589_nm": 0.041, "abbe_number": 40, "onset_of_direct_absorption_at_1_per_μm_eV": 4.67, "onset_above_band_gap_eV": 0.34, "onset_of_direct_absorption_at_10_per_μm_eV": 5.75, "direct_absorption_at_589_nm_per_μm": 0, "efficiency_of_an_ideal_solar_cell_0.5_μm_thick_by_direct_absorption_percent": 0.0}, "structure": {"cell": {"a": 7.769, "b": 11.59, "c": 3.83}, "sites": [["Na", "4e", 0.25, 0.25, 0], ["V", "2c", 0.5, 0, 0.5], ["Br", "4g", 0.2599, 0, 0], ["Cl", "4j", 0, 0.2824, 0.5]], "relaxed_in": "r²SCAN+U+rVV10 (U = 1 eV on V)", "starting_structure": "a calculated one, made by putting other elements into a structure from the Materials Project or the Crystallography Open Database and relaxing it with the learned potential PET-OMat"}, "ground_state": {"method": "r²SCAN+U+rVV10", "program": "dft", "energy_above_hull_meV_per_atom": 13, "magnetic_order": "antiferromagnetic"}, "notes_on_the_results": {"notes": ["Every transition is moved up by 1.05 eV, which makes the least direct gap 4.33 eV, as in HSE06. That is also its band gap.", "The transition across r²SCAN+U+rVV10's least direct gap is forbidden or nearly so: its Kane energy 2|p|²/m is under 0.01 eV. The first transition at that point whose mean Kane energy is 1 eV or more lies 2.18 eV higher.", "Direct absorption that is under 1 per μm, but can still matter in a thick piece, begins at the least direct gap of 4.33 eV.", "Some polarisation reaches 1 per μm at 4.34 eV, but from 4.76 to 5.39 eV none does, and only at 5.51 eV do they all. By axis, it is first reached at 4.34 eV along a, 5.51 eV along b and 4.57 eV along c. In between, the strongest absorption falls back to 0.00 per μm, at 4.92 eV.", "Up to 11 eV, the mean ε₂, smoothed by 0.1 eV, has 5 peaks, of which the lowest in energy and the most prominent are 0.55 at 5.8 eV, 1.8 at 6.5 eV, 3.6 at 7.8 eV and 4.4 at 10.4 eV.", "A weaker band lies below the main absorption, and the onset at 1 per μm may be either's.", "The remaining notes are on the crystal's structure and ground state.", "The crystal's relaxation began in space group C2/m with 7 atoms in the primitive cell, and ended within 0.03 Å of the higher symmetry of space group Cmmm."]}, "run_times": {"this_property": ["HSE06 single point with band energies (14 atoms, 24 k-points, bands at 7 k-points, spin-polarised): 66 s on 16 vCPUs (Intel Xeon).", "r²SCAN+U+rVV10 single point with independent-particle optics (14 atoms, 128 k-points, 133 bands, k·p interpolation between the k-points, spin-polarised): 50 s on 16 vCPUs (Intel Xeon).", "r²SCAN+U+rVV10 single point with independent-particle optics (14 atoms, 128 k-points, 1 k-point for the optics, 39 empty bands, spin-polarised): 67 s on 16 vCPUs (Intel Xeon).", "Together these used 49 vCPU-minutes."]}}